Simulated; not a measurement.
{"formula": "BaZnP2O7", "space_group": "P-1", "property": "dielectric response", "method": {"name": "r²SCAN perturbation theory, at 0 K", "program": "dft", "known_error": "In our tests against measurements, in r²SCAN, electronic permittivities of main-group and closed-shell compounds were typically 4% too high (65 crystals), and static ones under 20 were 4% off (85, mostly measured at room temperature)."}, "notes": ["The indices and the reflectance, at normal incidence, hold well below the gap and above the vibrations, and the polarisability is by Clausius and Mossotti's relation. A single permittivity is a mean over directions, and the single index and the reflectance follow from the mean electronic permittivity. The principal indices are listed lowest first, and the birefringence is their spread.", "Tensors have x along a and y in the plane of a and b, and a Born tensor is that of the atom at its site's listed position, with a row for each direction of the field. An element's sites are numbered in the structure's order.", "The listed frequencies are harmonic, at Γ and transverse, with each degenerate set given once. Stability away from Γ wasn't calculated.", "The remaining notes are on the crystal's structure and ground state.", "The gap in r²SCAN is typically 20 to 30% too narrow, by our tests."], "structure": {"cell": {"a": 5.311, "b": 7.357, "c": 7.595, "alpha": 102.57, "beta": 92.5, "gamma": 94.11}, "sites": [["Ba", "2i", 0.2018, 0.2765, 0.4317], ["Zn", "2i", 0.2007, 0.1119, 0.8946], ["P", "2i", 0.2972, 0.7689, 0.2855], ["P", "2i", 0.2949, 0.6887, 0.8998], ["O", "2i", 0.0677, 0.8857, 0.2974], ["O", "2i", 0.1112, 0.8447, 0.9061], ["O", "2i", 0.2153, 0.5218, 0.7534], ["O", "2i", 0.2702, 0.6275, 0.0901], ["O", "2i", 0.2951, 0.6521, 0.426], ["O", "2i", 0.4315, 0.2311, 0.1031], ["O", "2i", 0.4559, 0.1087, 0.7033]], "relaxed_in": "r²SCAN", "starting_structure": "a measured one from the Crystallography Open Database"}, "values": {"static_permittivity": 8.77, "electronic_permittivity": 2.84, "ionic_permittivity": 5.93, "refractive_index": 1.69, "principal_refractive_indices": [1.66, 1.693, 1.707], "birefringence": 0.047, "reflectance_below_the_gap": 0.065, "electronic_polarisability_Å3_per_formula_unit": 13.1, "static_permittivity_tensor": [[9.82, -1.14, -0.54], [-1.14, 8.43, -0.8], [-0.54, -0.8, 8.06]], "electronic_permittivity_tensor": [[2.89, 0.01, 0.02], [0.01, 2.76, -0.01], [0.02, -0.01, 2.89]], "born_charges_e": [{"site": "Ba", "mean": 2.79, "tensor": [[2.63, 0, 0.01], [0.02, 2.68, 0.17], [0.02, 0.01, 3.06]]}, {"site": "Zn", "mean": 2.26, "tensor": [[2.62, 0.1, 0.06], [0.17, 2.04, -0.18], [0, -0.07, 2.12]]}, {"site": "P1", "mean": 3.41, "tensor": [[3.64, -0.06, -0.06], [-0.12, 3.06, -0.42], [-0.01, -0.07, 3.53]]}, {"site": "P2", "mean": 3.46, "tensor": [[3.56, -0.08, 0.03], [-0.18, 3.27, 0.27], [0.13, 0.05, 3.53]]}, {"site": "O1", "mean": -1.75, "tensor": [[-2.23, 0.48, -0.11], [0.47, -1.61, 0.12], [-0.06, 0, -1.4]]}, {"site": "O2", "mean": -1.79, "tensor": [[-1.91, 0.56, 0.08], [0.52, -2.1, -0.06], [0.01, 0.01, -1.37]]}, {"site": "O3", "mean": -1.63, "tensor": [[-1.24, -0.04, -0.18], [-0.05, -1.69, -0.66], [-0.21, -0.65, -1.94]]}, {"site": "O4", "mean": -1.7, "tensor": [[-1.0, 0, 0.13], [0.02, -1.2, 0.14], [0.1, 0.03, -2.91]]}, {"site": "O5", "mean": -1.71, "tensor": [[-1.59, -0.03, -0.04], [-0.03, -1.87, 0.54], [-0.02, 0.66, -1.67]]}, {"site": "O6", "mean": -1.68, "tensor": [[-2.31, -0.49, -0.05], [-0.42, -1.2, -0.1], [-0.03, -0.07, -1.52]]}, {"site": "O7", "mean": -1.66, "tensor": [[-2.16, -0.46, 0.12], [-0.39, -1.39, 0.16], [0.08, 0.09, -1.43]]}], "infrared_active_frequencies_cm-1": [71, 97, 116, 133, 141, 151, 158, 192, 208, 230, 279, 287, 340, 350, 369, 460, 479, 501, 539, 554, 575, 616, 753, 915, 969, 999, 1036, 1057, 1140, 1208], "permittivity_that_each_adds": [0.91, 0.5, 0.79, 0.06, 0.98, 0.4, 0.26, 0.41, 0.28, 0.1, 0.03, 0.24, 0.01, 0.01, 0.01, 0.02, 0.04, 0.02, 0.02, 0.2, 0.08, 0.0, 0.03, 0.11, 0.08, 0.05, 0.0, 0.13, 0.07, 0.07], "other_optical_frequencies_cm-1": [55, 75, 97, 104, 114, 126, 128, 144, 159, 172, 184, 205, 222, 274, 300, 332, 342, 379, 462, 482, 500, 532, 562, 586, 617, 770, 914, 978, 1014, 1045, 1063, 1136, 1220], "highest_polar_longitudinal_frequency_cm-1": 1260}, "ground_state": {"method": "r²SCAN", "program": "dft", "energy_above_hull_meV_per_atom": 0, "magnetic_order": "none"}, "notes_on_the_results": {"notes": ["Of the 5.93 that the ions add to the mean permittivity, 0.98 comes from the vibration at 141 cm⁻¹ (kinetic energy 43% O, 35% Ba and 13% P), 0.91 from that at 71 cm⁻¹ (48% Ba, 25% O and 20% Zn) and 0.79 from that at 116 cm⁻¹ (64% O, 16% Zn and 14% P). The polar vibrations' mean frequency, weighted by what each adds and taken over inverse squares, is 122 cm⁻¹.", "The lowest optical vibration's kinetic energy is 42% Ba, 26% Zn and 23% O, and the highest one's 57% O and 43% P.", "The structure's symmetry forbids piezoelectricity."]}, "run_times": {"this_property": ["r²SCAN DFPT Γ-point phonons, permittivity and Born charges with their ground state (22 atoms, 36 k-points, further k-points of its own for the field's response): 50 s on 16 vCPUs (AMD EPYC)."]}}